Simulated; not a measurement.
{"formula": "ErCrB4", "space_group": "Pbam", "property": "plasma frequency and Fermi velocity", "method": {"name": "r²SCAN", "program": "Our DFT code and BoltzTraP2 26.3.1", "known_error": "In our tests on 28 metals, its plasma frequencies missed the measured ones by 13% in the median and were mostly too high, most of all in the magnets Fe and FeSn, at 1.7 and 2.6 times the measured."}, "notes": ["BoltzTraP2 interpolated the bands from 414 irreducible k-points. The sums over the Fermi surface are at 300 K, without spin–orbit coupling. The plasma frequency is Drude's, unscreened. All electrons are taken to have one mean free path λ, which isn't calculated. Correlations that make electrons heavier are left out.", "These are the figures of the magnetic order that is given, and can change much with that order.", "The remaining notes are on the crystal's structure and ground state.", "Er is calculated as trivalent, with its 4f electrons held in the core, so their moment and levels are left out. Its PAW file is pslibrary's, regenerated with an added f projector that was set by agreement with VASP.", "r²SCAN can give a metal moments that are too large, or that the real one lacks, and can choose the wrong order."], "caution": "Some of these results are doubtful; see the notes after them.", "values": {"plasma_frequency_eV": 0.72, "rms_fermi_velocity_1e5_m_per_s": 2.35, "resistivity_times_mean_free_path_1e-16_ohm_m2": 232, "lowest_plasma_frequency_eV": 0.61, "highest_plasma_frequency_eV": 0.78, "resistivity_times_mean_free_path_along_best_axis_1e-16_ohm_m2": 191, "resistivity_times_mean_free_path_along_worst_axis_1e-16_ohm_m2": 315}, "structure": {"cell": {"a": 5.907, "b": 11.42, "c": 3.426}, "sites": [["Er", "4g", 0.1244, 0.1511, 0], ["Cr", "4g", 0.1267, 0.4171, 0], ["B", "4h", 0.0249, 0.6917, 0.5], ["B", "4h", 0.1136, 0.5469, 0.5], ["B", "4h", 0.1367, 0.9679, 0.5], ["B", "4h", 0.2166, 0.8151, 0.5]], "relaxed_in": "r²SCAN", "starting_structure": "a calculated one from the Materials Project"}, "ground_state": {"method": "r²SCAN", "program": "our DFT code", "energy_above_hull_meV_per_atom": 0, "magnetic_order_without_4f_moments": "antiferromagnetic"}, "notes_on_the_results": {"notes": ["The plasma frequency is 0.78 eV along b, 0.75 along c and 0.61 along a, with a root mean square of 0.72. On their own k-mesh, these sums have 0.035 states per eV and atom at the Fermi level.", "The resistivity times λ is 191 × 10⁻¹⁶ Ω m² along b, 220 along c and 315 along a, with a harmonic mean of 232.", "In this method it has few carriers, whose number rests on a slight overlap of the bands, so these figures are only rough."]}, "run_times": {"this_property": ["Our DFT code, r²SCAN single point with band energies, 5 runs (24 atoms, 360 k-points, spin-polarised): from 52 s (bands at 66 k-points) to 97 s (bands at 414 k-points) on 16 vCPUs (AMD EPYC), summing to 6.3 min.", "BoltzTraP2, band interpolation and Boltzmann transport, 3 runs (24 atoms, 8 bands): from 3 s (66 irreducible k-points) to 4 s (414 irreducible k-points) on 4 vCPUs (AMD EPYC), summing to 10 s.", "Together these used 1.7 vCPU-hours."]}}